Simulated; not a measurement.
{"formula": "ScPdB4", "space_group": "Pbam", "property": "orbital make-up of the electronic states", "method": {"name": "r²SCAN, with Löwdin's projections of the states", "program": "our DFT code", "known_error": "In our tests on 61 crystals, our DFT code and VASP agreed within 0.05 eV on a centre and 1 point on a share nine times in ten, but another choice of orbitals often changes a share by 10 to 60% of itself, and typically moves a centre by 0.1 eV, or by 0.3 for an early metal's d and 0.7 for a metal's p."}, "notes": ["Our DFT code projects the states on free atoms' orbitals, made orthogonal by Löwdin's method, and our own script averages over energy, so counts and shares are approximate.", "A shell's centre is the mean energy of the middle 80% of its filled states, over all its element's atoms, and its marks are the means around their 10% and 90% points. Its count includes its share of the bonds, so a formally empty shell has one too.", "Energies are from the Fermi level, and states are counted down to −12 eV, or −17 for Sc 3d and B 2p. A shell may have gaps between its marks, so its centre is a mean and needn't be a level. Weight in a distant band can pull a mark far out, and the centre too.", "Densities of states are of both spins, and are converged to about 5%, except beside narrow peaks and in dips. Those at the Fermi level are averaged over about 0.1 eV, so beside a steep edge they take in its tail.", "The rest of the states lies in shells that aren't named, such as most elements' outer s, or in no orbital, as between the atoms. Most metals' empty p shells aren't projected on, so their neighbours' counts and shares take in part of that weight.", "The d shell of Sc is wide enough to take in part of the neighbours' states, so its weight in the filled states and at the Fermi level can be too high."], "values": {"filled_shells": {"Sc 3d": {"electrons_per_atom": 1.7, "centre_eV": -3.45, "lower_mark_eV": -8.6, "upper_mark_eV": -0.5}, "Pd 4d": {"electrons_per_atom": 8.9, "centre_eV": -4.98, "lower_mark_eV": -7.7, "upper_mark_eV": -2.1}, "B 2p": {"electrons_per_atom": 2.6, "centre_eV": -5.0, "lower_mark_eV": -10.0, "upper_mark_eV": -1.5}}, "states_at_the_fermi_level_per_eV_per_atom": 0.32, "mean_states_per_eV_per_atom_in_ranges_from_the_fermi_level": {"−1.5 to 0 eV": 0.24, "−0.3 to 0 eV": 0.28, "0 to 0.3 eV": 0.36, "0 to 1.5 eV": 0.27}, "shares_at_the_fermi_level_percent": {"B 2p": 41, "Sc 3d": 28, "Pd 4d": 25, "the rest": 6}, "states_at_the_fermi_level_per_eV_per_atom_of_its_element": {"Sc 3d": 0.53, "Pd 4d": 0.48, "B 2p": 0.2}}, "structure": {"cell": {"a": 5.876, "b": 11.4, "c": 3.488}, "sites": [["Sc", "4g", 0.1276, 0.1489, 0], ["Pd", "4g", 0.139, 0.4047, 0], ["B", "4h", 0.0254, 0.6948, 0.5], ["B", "4h", 0.1191, 0.5505, 0.5], ["B", "4h", 0.132, 0.969, 0.5], ["B", "4h", 0.2019, 0.8131, 0.5]], "relaxed_in": "r²SCAN", "starting_structure": "a calculated one from the Alexandria database"}, "ground_state": {"method": "r²SCAN", "program": "our DFT code", "energy_above_hull_meV_per_atom": 83, "magnetic_order": "none"}, "notes_on_the_results": {"notes": ["Within 1.5 eV of the Fermi level the density of states, per eV and atom and averaged over about 0.1 eV, is highest (0.38) at +0.10 eV. It stays above half of that from −1.33 to +0.97 eV. Within 1.5 eV of the Fermi level it is lowest (0.17) at the lower end of that range."]}, "run_times": {"this_property": ["Our DFT code, r²SCAN single point with density of states (24 atoms, 180 k-points, 1,254-point k-mesh for the density of states): 26 s on 16 vCPUs (AMD EPYC)."]}}